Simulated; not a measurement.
{"formula": "Cs3Er2PuS6", "space_group": "C2/m", "property": "band gap", "method": {"name": "HSE06, without phonons or spin–orbit coupling", "program": "Our DFT code (and our DFT code for the ground state's spin–orbit coupling)", "known_error": "We have no test on such magnets, and in our tests on four magnetic dioxides of actinides HSE06 missed the measured gap by 0.3 eV on average."}, "notes": ["The least direct gap is taken within one spin.", "Real 4f levels can lie within the gap, and absorb light below it.", "Spin–orbit coupling, which is left out, splits a partly filled f shell, and may change this gap markedly.", "Coordinates of k are in the reciprocal axes of the conventional cell.", "The remaining notes are on the crystal's structure and ground state.", "Er is calculated as trivalent, with its 4f electrons held in the core, so their moment and levels are left out. Its PAW file is pslibrary's, regenerated with an added f projector that was set by agreement with VASP.", "A partly filled 5f shell has several states in r²SCAN, and a calculation can end in one that is up to 0.1 eV per atom above the lowest, with another gap and another ranking of the magnetic orders.", "r²SCAN puts the filled 5f levels of plutonium too high and the empty ones too low, so the real gap may be much wider than r²SCAN's.", "r²SCAN+rVV10 can choose the wrong magnetic order, or give one to a crystal that really has none."], "caution": "The crystal's structure or ground state is in some doubt; see the notes after the results.", "structure": {"cell": {"a": 7.032, "b": 12.231, "c": 8.341, "beta": 106.39}, "sites": [["Cs", "2a", 0, 0, 0], ["Cs", "4g", 0, 0.3342, 0], ["Er", "4h", 0, 0.1667, 0.5], ["Pu", "2d", 0, 0.5, 0.5], ["S", "4i", 0.2193, 0, 0.6819], ["S", "8j", 0.231, 0.329, 0.6823]], "relaxed_in": "r²SCAN+rVV10", "starting_structure": "a calculated one from the Alexandria database"}, "values": {"band_gap_eV": 2.26, "gap_type": "indirect", "valence_top_at": "Γ", "conduction_bottom_at": "zone-boundary point k = (0.5, 0.5, −0.5)", "least_direct_gap_eV": 2.62, "least_direct_gap_at": "zone-boundary point k = (0.5, 0.5, −0.5)", "band_gap_with_spin_orbit_eV": null}, "ground_state": {"method": "r²SCAN+rVV10", "program": "Our DFT code, and our DFT code for spin–orbit coupling", "energy_above_hull_meV_per_atom": 4, "band_gap_eV": 0.98, "band_gap_with_spin_orbit_eV": 0.72, "magnetic_order_without_4f_moments": "ferromagnetic", "kind_of_order_is_decided_in_this_method": false}, "notes_on_the_results": {"notes": ["Both edges belong to the majority spin.", "HSE06 with spin–orbit coupling isn't set up here for magnets. The change that the coupling makes in r²SCAN+rVV10 would leave a gap of 2.00 eV, but what it does to this partly filled shell there needn't hold in HSE06.", "The remaining notes are on the crystal's structure and ground state.", "The ground state's moments on plutonium are the spins alone, without the orbital moments that spin–orbit coupling brings. The real moments on plutonium, and their order, may be quite different, or they may vanish.", "The magnetic order is undecided, since the lowest states are too close to rank with confidence. The spins lie 7.0 Å or more apart and hardly couple, so they would be paramagnetic at all but the lowest temperatures.", "The gap depends on the order: in r²SCAN+rVV10 and on the same k-points, another state, with opposed spins and no net moment, has a gap that is 0.07 eV wider.", "The earlier builds can't add it with PAW files that hold 4f electrons in the core. The runs started from the ground state's moments, but not from its filling of the f orbitals, and may have ended in another. The two runs' gaps are 0.80 eV with the coupling and 1.06 eV without it, and the gap that is given adds that change to the ground state's own. The run with the coupling was started afresh, and also from the state without it. They ended up to 0.7 meV per atom apart, and the lowest is given, though there may be lower states. The spins' common axis was held where it started, and another may be lower in energy."]}, "run_times": {"this_property": ["Our DFT code, HSE06 single point with band energies, 2 runs (12 atoms, 3×3×3 k-mesh, bands at 7 k-points, spin-polarised): 8.3 to 18 min each on 16 vCPUs.", "Our DFT code, PBEsol+U single point, 2 runs (12 atoms, 8 k-points, spin-polarised): 6 to 9 s each on 4 vCPUs (AMD EPYC).", "Our DFT code, PBEsol+U search for the lowest filling of the orbitals (12 atoms, 8 k-points, spin-polarised, light settings): 45 s on 4 vCPUs (AMD EPYC).", "Together these used 7.2 vCPU-hours."]}}